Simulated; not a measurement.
{"formula": "Ce2W3O12", "space_group": "C2/c", "property": "orbital make-up of the electronic states", "method": {"name": "r²SCAN+U (U = 1 eV on Ce and 3 eV on W), with Löwdin's projections of the states", "program": "dft", "known_error": "We haven't tested it with a U on an f shell, and without a U another choice of orbitals often changes a share by 10 to 60% of itself, and typically moves a centre by 0.1 eV, or by 0.3 for an early metal's d and 0.7 for a metal's p."}, "notes": ["The DFT code projects the states on free atoms' orbitals, made orthogonal by Löwdin's method, and our own script averages over energy, so counts and shares are approximate.", "A shell's centre is the mean energy of the middle 80% of its filled states, over all its element's atoms, and its marks are the means around their 10% and 90% points. Its count includes its share of the bonds, so a formally empty shell has one too.", "What a shell has below the lowest energy that is counted, as in the 2s bands of N, O and F, is left out, so its count can be short.", "Energies are from the valence-band top, and states are counted down to −12 eV. A shell may have gaps between its marks, so its centre is a mean and needn't be a level. Weight in a distant band can pull a mark far out, and the centre too.", "The U lowers the filled states of the shell that it acts on and raises the empty ones, so these figures depend on its size.", "The shares of the highest filled and the lowest empty state are means over any states that are degenerate with them. Those within 0.3 eV can differ, since a flatter band nearby can outweigh that state.", "The rest of the states lies in shells that aren't named, such as most elements' outer s, or in no orbital, as between the atoms. Most metals' empty p shells aren't projected on, so their neighbours' counts and shares take in part of that weight.", "The d shell of Ce is wide enough to take in part of the neighbours' states, so its weight in the filled states can be too high.", "These states are calculated without spin–orbit coupling, which would split Ce 4f and W 5d.", "The remaining notes are on the crystal's structure and ground state.", "In our tests on UO₂, CeO₂ and CeF₃, the gap in r²SCAN+U was about 1 to 3 eV too narrow (against the measured gaps in Chen and Kaltsoyannis, J. Phys. Chem. C 126, 11426, 2022; Lukens et al., Chemical Science, 2023; and Itoh et al., Journal of Luminescence, 2009).", "r²SCAN+U can choose the wrong magnetic order, or give one to a crystal that really has none."], "caution": "The crystal's structure or ground state is in some doubt; see the notes after the results.", "structure": {"cell": {"a": 7.872, "b": 11.754, "c": 11.659, "beta": 109.66}, "sites": [["Ce", "8f", 0.1802, 0.1267, 0.0955], ["W", "4e", 0, 0.8827, 0.25], ["W", "8f", 0.1543, 0.3543, 0.5472], ["O", "8f", 0.0127, 0.0404, 0.8871], ["O", "8f", 0.0689, 0.3003, 0.9603], ["O", "8f", 0.1164, 0.2127, 0.4268], ["O", "8f", 0.1364, 0.4627, 0.4412], ["O", "8f", 0.192, 0.2044, 0.7805], ["O", "8f", 0.2229, 0.423, 0.6924]], "relaxed_in": "r²SCAN+U (U = 1 eV on Ce and 3 eV on W)", "starting_structure": "a measured one from the Crystallography Open Database"}, "values": {"filled_shells": {"Ce 5d": {"electrons_per_atom": 1.0, "centre_eV": -5.55, "lower_mark_eV": -7.1, "upper_mark_eV": -3.6}, "Ce 4f": {"electrons_per_atom": 1.2, "centre_eV": -0.28, "lower_mark_eV": -3.7, "upper_mark_eV": 0.0}, "W 5d": {"electrons_per_atom": 3.0, "centre_eV": -6.33, "lower_mark_eV": -7.2, "upper_mark_eV": -4.9}, "O 2p": {"electrons_per_atom": 4.8, "centre_eV": -4.73, "lower_mark_eV": -6.8, "upper_mark_eV": -3.1}}, "shares_within_0.3_eV_of_the_valence_band_top_percent": {"Ce 4f": 98, "O 2p": 1, "W 5d": 1}, "shares_within_0.3_eV_of_the_conduction_band_bottom_percent": {"W 5d": 41, "Ce 4f": 36, "O 2p": 13, "Ce 5d": 8, "the rest": 3}, "shares_of_the_highest_filled_state_percent": {"Ce 4f": 98, "O 2p": 1, "W 5d": 1}, "shares_of_the_lowest_empty_state_percent": {"W 5d": 56, "Ce 5d": 22, "O 2p": 13, "Ce 4f": 6, "the rest": 3}, "other_spins_edge_below_the_valence_band_top_eV": 2.75, "other_spins_edge_above_the_conduction_band_bottom_eV": 0.08, "top_and_bottom_have_opposite_spins": false}, "ground_state": {"method": "r²SCAN+U", "program": "dft", "energy_above_hull_meV_per_atom": 0, "magnetic_order": "ferromagnetic", "kind_of_order_is_decided_in_this_method": false}, "notes_on_the_results": {"notes": ["The remaining notes are on the crystal's structure and ground state.", "The magnetic order is undecided, since the lowest states are too close to rank with confidence.", "The electrons with a U may settle in several states, and this is the lowest that a search found in this cell."]}, "run_times": {"this_property": ["r²SCAN+U single point with density of states (34 atoms, 48 k-points, 405-point k-mesh for the density of states, spin-polarised): 6.8 min on 16 vCPUs (AMD EPYC)."]}}